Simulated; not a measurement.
{"formula": "HfCo4Ru", "space_group": "F-43m", "property": "Mössbauer parameters", "of": {"nucleus": "99Ru"}, "method": {"name": "r²SCAN", "program": "dft", "known_error": "In our tests its isomer shifts missed 11 measured ones by 0.06 mm/s on average, of a range of 1.9."}, "notes": ["The parameters are for atoms at rest. Velocities are for the γ ray of 89.4 keV.", "The hyperfine field rests on the calculated magnetic order, leaves out its orbital and dipolar parts, which can be as large, and isn't given as a value. In our tests on two oxides, with parallel spins, it was 0.9 and 2.9 times the measured one.", "The isomer shift is against Ru metal, from the density at the nucleus by a straight line that is fitted to the measured shifts of 11 sites. Four of those are complex ions, which we calculated in salts of our own choice.", "The values leave out spin–orbit coupling.", "The remaining notes are on the crystal's structure and ground state.", "r²SCAN puts the magnetic metals Cr, Fe and Co too low in energy beside many of their compounds, so one that has been made can seem unstable, most of all where that element is among its competing phases.", "The magnetic orders were compared without spin–orbit coupling, which is strong on Ru, and can change which is lowest.", "r²SCAN can give a metal moments that are too large, or that the real one lacks, and can choose the wrong order."], "structure": {"cell": {"a": 6.744}, "sites": [["Hf", "4a", 0, 0, 0], ["Co", "16e", 0.6257, 0.6257, 0.6257], ["Ru", "4c", 0.25, 0.25, 0.25]], "relaxed_in": "r²SCAN", "starting_structure": "a calculated one from the Alexandria database"}, "values": {"sites": {"Ru": {"isomer_shift_mm_per_s": -0.2, "quadrupole_coupling_mm_per_s": 0, "contact_hyperfine_field_T": null}}}, "ground_state": {"method": "r²SCAN", "program": "dft", "energy_above_hull_meV_per_atom": 102, "magnetic_order": "ferromagnetic"}, "notes_on_the_results": {"notes": ["At Ru the calculation gives a contact hyperfine field of −13.7 T, counted as positive along the crystal's net spin moment.", "By Löwdin's projections, Ru's d orbitals hold 7.41 electrons. These counts move charge from anions to cations, so they compare only between sites with like neighbours, and to about 0.03 electron."]}, "run_times": {"this_property": ["r²SCAN single point with electric field gradients, 2 runs (6 atoms, spin-polarised): 98 s (14×14×14 k-mesh) and 4.9 min (17×17×17 k-mesh) on 4 vCPUs (Intel Xeon).", "r²SCAN single point (6 atoms, 11×11×11 k-mesh, spin-polarised): 2.0 min on 4 vCPUs (Intel Xeon).", "Together these used 34 vCPU-minutes."]}}